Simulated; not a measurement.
{"formula": "Pd2ZrSn", "space_group": "Fm-3m", "property": "relaxed structure and ground state", "method": {"name": "r²SCAN", "program": "dft", "spin_orbit_shift_from": {"band gap": "r²SCAN+SOC", "formation energy": "r²SCAN+SOC"}, "in_general": "The crystal is relaxed with density functional theory in a plane-wave PAW code, using r²SCAN, a meta-GGA functional, with spin. DFT starts from a learned potential's guess (PET-MAD or PET-OMat) where that lies near the starting structure, and from the starting structure too where the guess goes far. A few collinear magnetic orders are tried wherever a moment survives, and the relaxation keeps the starting symmetry unless such an order lowers it. All this is at 0 K, for perfectly ordered crystals, without zero-point energy, spin–orbit coupling, a Hubbard U or long-range dispersion forces.", "caveats": ["Grey tin, the reference for Sn, really lies about 0.02 eV per atom below white tin, the metal (Mehl et al., arXiv:2010.07168), and r²SCAN makes that 0.13. So a metal's formation energy can be about 0.1 eV too high for each Sn atom, as our fit to measured intermetallics also finds, with a wide scatter. That changes its energy above competing phases only as far as elemental Sn is one of those competing phases."]}, "notes": ["Grey tin, the reference for Sn, really lies about 0.02 eV per atom below white tin, the metal (Mehl et al., arXiv:2010.07168), and r²SCAN makes that 0.13. So a metal's formation energy can be about 0.1 eV too high for each Sn atom, as our fit to measured intermetallics also finds, with a wide scatter. That changes its energy above competing phases only as far as elemental Sn is one of those competing phases."], "structure": {"cell": {"a": 6.593}, "sites": [["Pd", "8c", 0.25, 0.25, 0.25], ["Zr", "4a", 0, 0, 0], ["Sn", "4b", 0.5, 0.5, 0.5]], "relaxed_in": "r²SCAN", "starting_structure": "a calculated one from the Materials Cloud three-dimensional crystals database, as copied in the data set Massive Atomic Diversity", "before_relaxation": {"space_group": "Fm-3m", "cell": {"a": 6.542}, "sites": [["Pd", "8c", 0.25, 0.25, 0.25], ["Zr", "4a", 0, 0, 0], ["Sn", "4b", 0.5, 0.5, 0.5]]}}, "values": {"volume_Å3_per_atom": 17.91, "density_g_per_cm3": 9.8, "formation_energy_eV_per_atom": -0.75, "cohesive_energy_eV_per_atom": 5.04, "band_gap_eV": 0.0, "formation_energy_with_spin_orbit_eV_per_atom": -0.746, "band_gap_with_spin_orbit_eV": 0.0, "magnetic_order": "none"}, "notes_on_the_results": {"notes": ["Relaxed Pd₂ZrSn: space group Fm-3m, 4 atoms in the primitive cell, 17.91 Å³ per atom, 9.80 g/cm³", "Neighbours: Pd has 4 Zr at 2.85 Å, 4 Sn at 2.85 Å and 6 Pd at 3.30 Å. Zr has 8 Pd at 2.85 Å and 6 Sn at 3.30 Å. Sn has 8 Pd at 2.85 Å and 6 Zr at 3.30 Å.", "Formation energy: −0.750 eV per atom, from fcc Pd (space group Fm-3m, ferromagnetic in r²SCAN, unlike the real metal; the moments lower it by about 10 meV per atom), ω-Zr (space group P6/mmm, lower in r²SCAN than its usual form) and grey Sn (space group Fd-3m).", "Magnetism: no moments. No lower state came from starting with parallel or opposed spins.", "Band gap (r²SCAN): none, so it is a metal. The density of states at the Fermi level, averaged over about 0.1 eV, is 0.41 per eV per atom.", "In r²SCAN it is a metal with spin–orbit coupling and without it. The coupling hardly changes the density of states at the Fermi level.", "In r²SCAN the coupling raises the formation energy by 0.004 eV per atom, to −0.746."]}, "run_times": {"this_calculation": ["r²SCAN single point, 8 runs: from 5 s (4 atoms, 5×5×5 k-mesh, spin-polarised) to 13 s (8 atoms, 256 k-points, spin-polarised, light settings) on 4 vCPUs (AMD EPYC), summing to 62 s.", "r²SCAN relaxation, 2 runs (4 atoms): 6 s (8×8×8 k-mesh, 5 steps) and 10 s (14×14×14 k-mesh, 3 steps) on 4 vCPUs (AMD EPYC).", "r²SCAN single point with band energies (4 atoms, 9×9×9 k-mesh, bands at 108 k-points): 7 s on 4 vCPUs (AMD EPYC).", "r²SCAN single point with density of states (4 atoms, 2,000 k-points): 9 s on 4 vCPUs (AMD EPYC).", "r²SCAN+SOC single point with density of states (4 atoms, 2,000 k-points): 9 s on 16 vCPUs (AMD EPYC).", "Together these used 8.7 vCPU-minutes."]}}